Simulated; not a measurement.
{"material": "amorphous Si₃N₄", "defect": "F in place of N", "method": "These results are calculated by density functional theory, in the hybrid HSE06 unless a key names another functional. The film is modelled by 6 periodic cells, with no surface, which were chosen from 32 for a low energy, a wide gap and few dangling bonds. First learned NEP potentials quenched them from the melt at about 20 K/ps and a chosen density, with springs against gas molecules, and the learned PET-MAD-S 1.6 annealed those. r²SCAN then aged each by keeping whichever of over 100 local disturbances lowered it, and r²SCAN+rVV10 relaxed it to zero stress. Plain r²SCAN then relaxed its atoms once more. Each site is a random N atom of a cell. The film only relaxes about the defect, and isn't melted or annealed with it, so an impurity that was there during growth may be bonded otherwise. Our plane-wave PAW DFT code relaxed each charge at fixed volume and spin, first in r²SCAN (500 eV) from distorted starts and from the neighbouring charges' structures, and then in HSE06 (450 eV) from the best of those, at Γ. Spin–orbit coupling and zero-point motion are left out. Charged cells have Kumagai and Oba's correction, and vertical levels that of Gake et al., both in our own code, with the film's dielectric constants from perturbation theory in r²SCAN, at Γ in one to three of its cells. A carrier that is trapped away from the defect gets a point charge of its own, even in a neutral cell. Where such a neutral has one pair and no spin, the defect's point charge is shifted by the dipole of the ions' moves. With a distant carrier the correction is rough, and can be off by more than the error stated below.", "known_error": "In our tests, mostly on vacancies, H and main-group guests in oxides and nitrides, a site's thermodynamic level in HSE06 moved by 0.05 eV in VASP at the same structures (root mean square), by 0.2 in a cell four times as large, and by 0.2 with 60% more starts, which moved a mean of six sites by 0.1. Most hardly moved, and a few by 1 eV or more. Those starts moved HSE06's vertical levels by 0.4 eV, and formation energies in both HSE06 and r²SCAN by 0.2, apart from two sites in Si₃N₄. Where we compared them, HSE06's gaps of such cells lay from about 1.5 eV under measured ones (SiO₂ and AlN) to about 1 over (Nb₂O₅), so whether a level near an edge is in a real film's gap isn't settled.", "check_against_measurements": "We found no measured level of an identified defect in an amorphous nitride. In HSE06, eleven vertical levels in amorphous oxides were 0.9 eV from measured absorption, photoemission and detrapping energies (root mean square), which misses our bar of 0.6, though an absorption also has the attraction that these leave out. The error in a change was 1.2 eV, against 2.1 for predicting none. HSE06's thermodynamic levels in two silicate glasses failed against redox potentials in melts: under 80% of pairs were in order, and changes were worse than predicting none. A melt compensates each charge and these cells don't, and the errors follow the defect's charge, by about 1 eV for each unit.", "warnings": ["Some of these results are doubtful; see the notes after them."], "definitions": "A level is the Fermi level at which two relaxed charges are equal in energy, whatever barrier lies between them. A vertical level keeps the atoms of its first charge, and has no attraction between electron and hole. Each method's edges are its own highest filled and lowest empty levels of the same cell with nothing added. They can be tail states, and they and the film's own traps can lie on the miscoordinated atoms that a fast quench leaves. U is the level at which a charge gains an electron less that at which it loses one. It is given only at sites where every carrier is on or beside the defect, so its mean needn't be the difference of the mean levels. A carrier counts as spread if under about half of it lies in a sphere of 15 atoms' volume. So small a cell can't hold a shallow, hydrogen-like state. A state with no unpaired electron is spin-restricted. Each method has its own state of each charge, which is the lowest that it found before any correction, except that one with a spread carrier has to be 0.7 eV lower to count, and one with a carrier trapped elsewhere 0.5 eV. Charges that weren't tried can be lower, as the film itself can trap further carriers. A bond is any contact within 0.45 Å of the covalent radii's sum that no third atom bridges at over 80°. But two cations, or two anions, that have two N or O neighbours in common count as bonded only if they share a filled orbital near the gap. Formation energies have the Fermi level at the method's own valence edge, and exchange atoms with F₂ molecules and N₂ molecules. They leave out what the glass itself gained, where undoing the defect shows a gain. An atom's spin or share is that in its Voronoi cell. Where a state lists contacts between the film's cations, two that have an N or O neighbour in common appear only if they share a filled orbital near the gap. A real bond can be missing from that list.", "charges_tried": ["+2", "+1", "0", "−1"], "site": "1 of 6", "place_angstrom": [6.86, 6.54, 2.11], "bonds_of_the_N_that_was_there_in_r2scan": "Si at 1.72, Si at 1.74, Si at 1.74 Å", "the_host_cells_atoms_by_number_of_bonds_in_r2scan": {"N": {"2": 2, "3": 59, "4": 3}, "Si": {"4": 47, "5": 1}}, "structure_before_relaxing_made_from_the_r2scan_host": {"lattice_angstrom": [[10.575, -0.064, 0.261], [-0.064, 10.598, 0.263], [0.263, 0.264, 11.013]], "positions_angstrom": {"N1": [5.86, 10.84, 11.1], "N2": [1.04, 10.21, 10.11], "N3": [1.37, 6.85, 0.72], "N4": [6.43, 2.37, 1.78], "N5": [6.8, 9.66, 8.43], "N6": [8.39, 6.2, 10.45], "N7": [9.11, 1.7, 3.11], "N8": [3.41, 5.21, 10.64], "N9": [2.42, 2.71, 6.55], "N10": [6.67, 8.37, 11.04], "N11": [2.14, 8.82, 8.37], "N12": [4.31, 4.57, 7.54], "N13": [10.57, 7.93, 3.21], "N14": [2.46, 6.14, 8.75], "N15": [5.8, 4.85, 0.33], "N16": [7.61, 4.13, 3.67], "N17": [10.26, 10.36, 1.89], "N18": [6.0, 1.8, 7.98], "N19": [4.03, 0.7, 6.29], "N20": [7.78, 2.88, 6.27], "N21": [1.61, 2.52, 3.01], "N22": [7.38, 2.46, 10.07], "N23": [0.66, 5.0, 5.82], "N24": [8.38, 9.47, 3.97], "N25": [6.26, 0.21, 5.34], "N26": [8.85, 6.24, 7.53], "N27": [10.48, 2.3, 5.57], "N28": [8.78, 1.52, 8.12], "N29": [8.35, 6.68, 4.36], "N30": [3.2, 0.76, 8.81], "N31": [2.04, 1.33, 0.42], "N32": [7.31, 10.53, 1.84], "N33": [10.16, 8.44, 5.83], "N34": [1.06, 0.19, 6.83], "N35": [1.49, 5.61, 3.24], "N36": [4.04, 6.52, 1.69], "N37": [0.43, 5.0, 10.42], "N38": [5.37, 7.15, 4.33], "N39": [10.44, 2.09, 10.45], "N40": [3.53, 3.65, 1.97], "N41": [10.54, 3.8, 8.13], "N42": [7.3, 8.27, 6.18], "N43": [0.49, 6.99, 7.58], "N44": [6.46, 5.39, 5.93], "N45": [9.54, 5.72, 2.01], "N46": [3.12, 4.54, 4.73], "N47": [3.68, 8.89, 10.78], "N48": [2.29, 3.32, 9.22], "N49": [8.63, 10.54, 10.34], "N50": [7.07, 4.43, 8.45], "N51": [9.64, 9.11, 8.41], "N52": [4.94, 8.86, 2.1], "N53": [4.69, 2.59, 10.42], "N54": [8.99, 0.14, 5.95], "N55": [4.15, 0.78, 2.23], "N56": [5.3, 2.98, 5.49], "N57": [2.66, 7.0, 5.89], "N58": [3.76, 9.32, 4.57], "N59": [6.28, 6.78, 8.38], "N60": [2.3, 9.06, 2.24], "N61": [4.75, 8.52, 6.75], "N62": [8.3, 3.71, 0.99], "N63": [0.56, 10.64, 4.13], "Si64": [5.8, 1.62, 9.67], "Si65": [0.72, 9.53, 2.73], "Si66": [7.63, 9.87, 5.49], "Si67": [2.42, 4.09, 3.21], "Si68": [3.72, 9.75, 2.94], "Si69": [4.95, 8.96, 0.35], "Si70": [2.12, 7.3, 7.59], "Si71": [2.7, 9.78, 9.67], "Si72": [0.77, 0.85, 11.01], "Si73": [4.17, 4.9, 0.93], "Si74": [7.39, 2.81, 8.03], "Si75": [10.58, 10.13, 5.98], "Si76": [6.89, 6.89, 5.23], "Si77": [8.92, 1.62, 9.87], "Si78": [9.34, 8.07, 4.35], "Si79": [0.84, 3.38, 6.35], "Si80": [9.26, 5.02, 0.46], "Si81": [5.87, 5.29, 7.54], "Si82": [10.4, 5.42, 7.49], "Si83": [5.35, 7.23, 2.63], "Si84": [7.79, 5.95, 8.82], "Si85": [7.97, 2.89, 2.5], "Si86": [0.63, 3.56, 9.45], "Si87": [6.81, 3.87, 5.22], "Si88": [6.26, 8.34, 7.6], "Si89": [1.91, 5.74, 4.95], "Si90": [9.7, 7.76, 7.34], "Si91": [5.56, 1.5, 6.33], "Si92": [8.32, 10.19, 8.65], "Si93": [6.71, 3.36, 0.37], "Si94": [8.81, 0.06, 2.5], "Si95": [3.34, 4.7, 8.97], "Si96": [7.46, 9.94, 11.36], "Si97": [8.1, 5.7, 3.0], "Si98": [3.16, 2.06, 9.98], "Si99": [0.45, 6.52, 2.19], "Si100": [6.74, 6.39, 0.4], "Si101": [1.89, 6.0, 10.43], "Si102": [9.05, 1.78, 6.37], "Si103": [2.88, 2.01, 1.82], "Si104": [3.81, 3.69, 6.05], "Si105": [0.2, 1.76, 3.68], "Si106": [4.66, 10.0, 5.84], "Si107": [2.61, 1.06, 7.12], "Si108": [0.65, 9.73, 8.48], "Si109": [2.79, 7.73, 1.17], "Si110": [4.08, 7.78, 5.33], "Si111": [5.81, 0.81, 1.54], "F112": [6.86, 6.54, 2.11]}}, "gap_in_hse06_ev": 4.44, "gap_in_r2scan_ev": 3.48, "levels": [{"charges": "+2/+1", "above_valence_edge_in_hse06_ev": 2.17, "below_conduction_edge_in_hse06_ev": 2.26, "above_valence_edge_in_r2scan_ev": 1.48, "notes_on_hse06": ["Here the spin changes on the atoms beside the F, and hardly on the F itself."]}, {"charges": "+1/0", "above_valence_edge_in_hse06_ev": 0.4, "below_conduction_edge_in_hse06_ev": 4.04, "notes_on_hse06": ["Here the spin changes on the atoms beside the F, and hardly on the F itself."]}, {"charges": "0/−1", "above_valence_edge_in_hse06_ev": 1.79, "below_conduction_edge_in_hse06_ev": 2.64, "notes_on_hse06": ["Here a carrier lies mainly on the film's atoms beyond the defect's first neighbours at charge −1, in a trap that the film has anyway or that the defect made."]}, {"charges": "+2/0", "above_valence_edge_in_hse06_ev": 1.29, "below_conduction_edge_in_hse06_ev": 3.15}], "vertical_levels": [{"from_charge": "+1", "to_charge": "+2", "above_valence_edge_in_hse06_ev": 0.08, "below_conduction_edge_in_hse06_ev": 4.36}, {"from_charge": "+1", "to_charge": "0", "above_valence_edge_in_hse06_ev": 3.37, "below_conduction_edge_in_hse06_ev": 1.06}], "u_by_charge_in_hse06_ev": {"+1": -1.77}, "states_in_hse06": [{"charge": "+2", "unpaired_electrons": 0, "lowest_of_the_charges_tried_at_fermi_levels": "below 1.29 eV", "formation_energy_in_hse06_ev": -2.8, "formation_energy_in_r2scan_ev": -1.51, "correction_included_in_hse06_ev": 0.81, "bonds_of_the_added_F": "Si at 1.70, Si at 2.05 Å", "unpaired_electrons_tried_in_either_method": [0], "starts": {"HSE06": 1, "r²SCAN": 9}, "largest_force_ev_per_angstrom": 0.035, "relaxed_positions_of_atoms_that_moved_over_0.15_angstrom": {"N6": [8.4, 6.16, 10.3], "N26": [8.9, 6.21, 7.34], "N59": [6.38, 6.73, 8.6], "Si84": [7.99, 5.81, 8.66], "Si97": [8.29, 5.56, 3.14], "Si100": [6.49, 6.4, -0.45], "F112": [6.7, 6.53, 2.27]}}, {"charge": "+1", "unpaired_electrons": 1, "carriers": "on or beside the defect", "formation_energy_in_hse06_ev": -0.63, "formation_energy_in_r2scan_ev": -0.03, "correction_included_in_hse06_ev": 0.22, "bonds_of_the_added_F": "Si at 1.74, Si at 1.78 Å", "atoms_with_most_spin": [{"atom": "Si83", "spin": 0.51, "from_the_added_atom_angstrom": 2.6, "bonds": "N at 1.71, N at 1.73, N at 1.73 Å"}, {"atom": "F112", "spin": 0.11}], "other_minima": [{"uncorrected_energy_over_this_in_hse06_ev": -0.21, "unpaired_electrons": 1, "carriers": "some trapped elsewhere in the film"}], "unpaired_electrons_tried_in_either_method": [1], "starts": {"HSE06": 2, "r²SCAN": 17}, "largest_force_ev_per_angstrom": 0.029, "relaxed_positions_of_atoms_that_moved_over_0.15_angstrom": {"N15": [5.8, 4.92, 0.48], "N36": [3.87, 6.56, 1.7], "N45": [9.74, 5.51, 2.07], "Si83": [5.13, 7.29, 2.62], "Si97": [8.42, 5.48, 3.14], "F112": [7.5, 6.39, 1.92]}}, {"charge": "0", "unpaired_electrons": 0, "carriers": "on or beside the defect", "lowest_of_the_charges_tried_at_fermi_levels": "above 1.29 eV and below 1.79 eV", "formation_energy_in_hse06_ev": -0.23, "bonds_of_the_added_F": "Si at 1.60 Å", "shortest_new_or_shortened_unbridged_contacts_between_the_films_cations": ["Si83–Si100 at 2.64 Å"], "other_minima": [{"uncorrected_energy_over_this_in_hse06_ev": 1.18, "unpaired_electrons": 0, "carriers": "some trapped elsewhere in the film"}], "unpaired_electrons_tried_in_either_method": [0, 2], "starts": {"HSE06": 3, "r²SCAN": 28}, "largest_force_ev_per_angstrom": 0.038, "relaxed_positions_of_atoms_that_moved_over_0.15_angstrom": {"N1": [5.7, 10.98, 11.09], "N29": [8.27, 6.72, 4.21], "N53": [4.66, 2.77, 10.28], "Si69": [5.03, 9.08, 0.29], "Si96": [7.9, 9.58, 11.57], "Si97": [8.2, 5.58, 2.98], "F112": [8.74, 8.3, 1.12]}}, {"charge": "−1", "unpaired_electrons": 1, "carriers": "some trapped elsewhere in the film", "lowest_of_the_charges_tried_at_fermi_levels": "above 1.79 eV", "formation_energy_in_hse06_ev": 1.56, "formation_energy_in_r2scan_ev": 0.74, "correction_included_in_hse06_ev": 0.18, "bonds_of_the_added_F": "Si at 1.60 Å", "shortest_new_or_shortened_unbridged_contacts_between_the_films_cations": ["Si97–Si100 at 2.53 Å", "Si83–Si100 at 2.61 Å"], "atoms_with_most_spin": [{"atom": "Si83", "spin": 0.37, "from_the_added_atom_angstrom": 4.0, "bonds": "N at 1.72, N at 1.73, N at 1.74, Si at 2.60 Å"}, {"atom": "Si100", "spin": 0.14, "from_the_added_atom_angstrom": 2.8, "bonds": "N at 1.80, N at 1.82, N at 1.85, Si at 2.53, Si at 2.60 Å"}, {"atom": "Si97", "spin": 0.12, "from_the_added_atom_angstrom": 3.2, "bonds": "N at 1.71, N at 1.74, N at 1.80, Si at 2.53 Å"}], "unpaired_electrons_tried_in_either_method": [1], "starts": {"HSE06": 1, "r²SCAN": 20}, "largest_force_ev_per_angstrom": 0.022, "relaxed_positions_of_atoms_that_moved_over_0.15_angstrom": {"N1": [5.71, 10.96, 11.09], "N10": [6.74, 8.32, 11.19], "N15": [5.81, 4.86, 0.53], "N29": [8.22, 6.74, 4.12], "N53": [4.67, 2.76, 10.28], "Si83": [5.23, 7.29, 2.55], "Si96": [7.92, 9.56, 11.59], "Si97": [8.12, 5.64, 2.81], "Si100": [6.84, 6.33, 0.74], "F112": [8.81, 8.32, 1.11]}}], "notes_on_the_results": {"warnings": ["In Si₃N₄, in both HSE06 and r²SCAN, a longer search lowered a few sites of defects in place of N by 2 eV or more, as the network rebonded about them, so these formation energies are the least settled."]}}